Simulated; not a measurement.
{"formula": "MgS", "space_group": "P6_3/m", "property": "effective masses", "method": {"name": "r²SCAN+rVV10 without spin–orbit coupling or phonons, as the bare bands' conductivity masses, averaged over each edge's carriers at 300 K", "program": "The DFT code and BoltzTraP2 26.3.1", "known_error": "We have no test on bands as narrow as its holes', whose masses depend strongly on the functional, and whose real carriers often hop as small polarons, while in our tests the electrons' masses of 12 semiconductors were 8% off HSE06's."}, "notes": ["A carrier's mass is the harmonic mean over directions.", "The distance to the next band is the least at one k-point, among the states within 0.1 eV of the edge.", "Coordinates of k are in the reciprocal axes of the conventional cell.", "The remaining notes are on the crystal's structure and ground state.", "The gap in r²SCAN+rVV10 is typically 20 to 30% too narrow, by our tests."], "structure": {"cell": {"a": 9.57, "c": 4.105}, "sites": [["Mg", "6h", 0.0703, 0.4141, 0.25], ["S", "6h", 0.0883, 0.6832, 0.25]], "relaxed_in": "r²SCAN+rVV10", "starting_structure": "a calculated one from the Alexandria database"}, "values": {"electron_mass_mₑ": 0.35, "electron_masses_by_direction_mₑ": {"in the ab plane": 0.35, "along c": 0.34}, "electron_density_of_states_mass_mₑ": 0.34, "effective_density_of_conduction_states_at_300_K_per_cm3": 5e+18, "conduction_bottom_at": "Γ", "distance_to_the_next_conduction_band_eV": 0.87, "hole_mass_mₑ": 4.6, "hole_masses_by_direction_mₑ": {"in the ab plane": 5.3, "along c": 3.7}, "hole_density_of_states_mass_mₑ": 9.7, "effective_density_of_valence_states_at_300_K_per_cm3": 7.6e+20, "valence_top_at": "near k = (0.22, 0.22, 0)", "distance_to_the_next_valence_band_eV": 0.0}, "ground_state": {"method": "r²SCAN+rVV10", "program": "dft", "energy_above_hull_meV_per_atom": 151, "magnetic_order": "none"}, "notes_on_the_results": {"notes": ["The remaining notes are on the crystal's structure and ground state.", "The crystal lies 151 meV per atom above another structure of this formula, a measured one (COD 9008672) in space group Fm-3m."]}, "run_times": {"this_property": ["r²SCAN+rVV10 single point with band energies, 3 runs (12 atoms, 54 k-points): from 7 s (bands at 1 k-point) to 12 s (bands at 30 k-points) on 4 vCPUs (AMD EPYC), summing to 27 s.", "r²SCAN+rVV10 single point with band energies, 4 runs (12 atoms, 54 k-points): from 10 s (bands at 158 k-points) to 13 s (bands at 320 k-points) on 16 vCPUs (AMD EPYC), summing to 44 s.", "BoltzTraP2, band interpolation and Boltzmann transport (12 atoms, 7 bands, 285 irreducible k-points): 21 s on 4 vCPUs (AMD EPYC).", "Together these used 15 vCPU-minutes."]}}